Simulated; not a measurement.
{"formula": "Ni2Pt6Sn", "space_group": "C2/m", "property": "Mössbauer parameters", "of": {"nucleus": "119Sn"}, "method": {"name": "r²SCAN", "program": "dft", "known_error": "In our tests its isomer shifts missed 27 measured ones by 0.12 mm/s on average, and its splittings were typically a quarter off, and too large for tin(II)."}, "notes": ["The parameters are for atoms at rest. Velocities are for the γ ray of 23.87 keV. The splitting has the sign of eQVzz, for the excited level's tabulated quadrupole moment Q of −132 mb (Stone, IAEA, INDC(NDS)-0833, 2021).", "The hyperfine field rests on the calculated magnetic order, leaves out its orbital and dipolar parts, and isn't given as a value. At Sb in Pd₂MnSb it was 15% too large (Phys. Rev. C 13, OSTI 7362589).", "The isomer shift is against CaSnO₃ or SnO₂, from the density at the nucleus by a straight line that is fitted to the measured shifts of 27 sites. How well it ranks similar crystals hasn't been tested.", "Spin–orbit coupling is left out, which can move the gradients at and beside Pt and Sn. In our tests it moved some heavy elements' by next to nothing, and Bi's in Bi₂Se₃ by over half.", "The gradients are those of the magnetic state, whose order, uneven filling of the orbitals or slight distortion can give a site a gradient or an asymmetry that the structure's symmetry forbids.", "The remaining notes are on the crystal's structure and ground state.", "r²SCAN can give a metal moments that are too large, or that the real one lacks, and can choose the wrong order."], "caution": "The crystal's structure or ground state is in some doubt; see the notes after the results.", "values": {"sites": {"Sn": {"isomer_shift_mm_per_s": 1.15, "quadrupole_splitting_mm_per_s": 0.64, "Vzz_1e21_V_per_m2": -7.69, "asymmetry": 0.11, "Vzz_axis": "at 24° to its shortest bond (to Pt)", "contact_hyperfine_field_T": null}}}, "structure": {"cell": {"a": 8.633, "b": 3.941, "c": 8.22, "beta": 106.69}, "sites": [["Ni", "4i", 0.3221, 0, 0.761], ["Pt", "4i", 0.0047, 0, 0.3266], ["Pt", "4i", 0.3356, 0, 0.4488], ["Pt", "4i", 0.336, 0, 0.109], ["Sn", "2a", 0, 0, 0]], "relaxed_in": "r²SCAN", "starting_structure": "a calculated one from the Alexandria database"}, "ground_state": {"method": "r²SCAN", "program": "dft", "energy_above_hull_meV_per_atom": 52, "magnetic_order": "antiferromagnetic", "kind_of_order_is_decided_in_this_method": false}, "notes_on_the_results": {"notes": ["At Sn the calculation gives a contact hyperfine field of zero.", "By Löwdin's projections, Sn's valence shell holds 1.36 s and 2.85 p electrons, of which the p orbital along the axis of Vzz holds 0.98 electrons, and the two across it 0.93 each on average. These counts move charge from anions to cations, so they compare only between sites with like neighbours, and to about 0.03 electron. In our tests an imbalance of under 0.2 electron followed the gradient poorly. In a few test crystals an s electron was worth about +3.6 mm/s of shift, and a p electron −0.4.", "The remaining notes are on the crystal's structure and ground state.", "The magnetic order is undecided, since the lowest states are too close to rank with confidence."]}, "run_times": {"this_property": ["r²SCAN single point with electric field gradients, 2 runs (18 atoms, spin-polarised): 80 s (400 k-points) and 3.4 min (784 k-points) on 16 vCPUs (AMD EPYC).", "r²SCAN single point (18 atoms, 392 k-points, spin-polarised): 1.8 min on 16 vCPUs (AMD EPYC).", "Together these used 1.7 vCPU-hours."]}}